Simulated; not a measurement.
{"formula": "C18H10Cl2O2", "space_group": "P-1", "property": "relaxed structure and formation energy", "method": {"name": "r²SCAN+rVV10", "program": "dft", "known_error": "On molecular and organic crystals with hydrogen in our tests, none with a Hubbard U, it put 14 formation energies 0.1 eV per atom below their measured enthalpies, and made volumes 5% too small, on average. Its competing phases and elements may have used any of our builds. Put on one zero, their energies agreed within 0.13 meV per atom in nine of ten, but about one magnetic run in fifty ended in another state."}, "notes": ["The hull is built from a list of measured and predicted phases of these elements, in the same method. Most of those were relaxed by a learned potential and then loosely by DFT, which in a few left the potential's cell as it was.", "The formation energy leaves out zero-point energy, which matters with so much hydrogen.", "The cohesive energy is relative to free atoms, and not to free molecules.", "An organic compound can lie far above the hull and still keep, since its bonds change only over high barriers.", "The groups are judged by their atoms' distances, and leave out bonds to metals.", "A label such as C1 counts that element's sites, in the structure's order.", "The formation energy is relative to graphite, H₂ molecules, O₂ molecules and Cl₂ molecules.", "Our list of phases has no other structure of this formula, so none was compared.", "In a crystal of molecules, the gap in r²SCAN+rVV10 was typically 35 to 45% narrower than by G₀W₀ in our tests."], "structure": {"cell": {"a": 6.848, "b": 8.07, "c": 13.775, "alpha": 78.2, "beta": 80.96, "gamma": 65.05}, "sites": [["C", "2i", 0.0587, 0.1891, 0.2732], ["C", "2i", 0.0357, 0.2096, 0.9876], ["C", "2i", 0.0917, 0.4671, 0.1509], ["C", "2i", 0.1227, 0.4443, 0.8752], ["C", "2i", 0.1758, 0.705, 0.0394], ["C", "2i", 0.1574, 0.2958, 0.2194], ["C", "2i", 0.1651, 0.2999, 0.6272], ["C", "2i", 0.1748, 0.1602, 0.58], ["C", "2i", 0.185, 0.2842, 0.9442], ["C", "2i", 0.2404, 0.5438, 0.108], ["C", "2i", 0.2294, 0.438, 0.5747], ["C", "2i", 0.2513, 0.0065, 0.4324], ["C", "2i", 0.2583, 0.0429, 0.3187], ["C", "2i", 0.2479, 0.1566, 0.4797], ["C", "2i", 0.3079, 0.4334, 0.476], ["C", "2i", 0.3195, 0.2925, 0.4281], ["C", "2i", 0.3735, 0.1749, 0.2625], ["C", "2i", 0.4262, 0.2817, 0.3269], ["H", "2i", 0.1063, 0.7993, 0.717], ["H", "2i", 0.1075, 0.3008, 0.705], ["H", "2i", 0.0841, 0.0861, 0.0431], ["H", "2i", 0.1226, 0.0539, 0.6196], ["H", "2i", 0.2923, 0.7624, 0.0057], ["H", "2i", 0.2381, 0.5033, 0.8415], ["H", "2i", 0.2233, 0.5471, 0.6113], ["H", "2i", 0.3501, 0.217, 0.9649], ["H", "2i", 0.4059, 0.4763, 0.128], ["H", "2i", 0.3612, 0.5385, 0.4349], ["O", "2i", 0.2374, 0.8678, 0.4808], ["O", "2i", 0.4581, 0.6367, 0.7075], ["Cl", "2i", 0.3411, 0.8293, 0.2723], ["Cl", "2i", 0.4021, 0.9232, 0.8228]], "relaxed_in": "r²SCAN+rVV10", "before_relaxation": {"source": "a measured one from the Crystallography Open Database", "space_group": "P-1", "cell": {"a": 7.111, "b": 8.305, "c": 13.825, "alpha": 77.34, "beta": 81.39, "gamma": 65.79}, "sites": [["C", "2i", 0.0564, 0.1965, 0.2751], ["C", "2i", 0.0657, 0.2077, 0.9809], ["C", "2i", 0.0726, 0.4746, 0.1534], ["C", "2i", 0.1308, 0.4446, 0.8706], ["C", "2i", 0.1396, 0.7154, 0.0421], ["C", "2i", 0.1428, 0.3048, 0.2212], ["C", "2i", 0.1704, 0.297, 0.6243], ["C", "2i", 0.1764, 0.1637, 0.5779], ["C", "2i", 0.1983, 0.286, 0.9382], ["C", "2i", 0.2105, 0.5564, 0.1095], ["C", "2i", 0.2368, 0.4299, 0.5715], ["C", "2i", 0.2473, 0.0154, 0.4322], ["C", "2i", 0.2482, 0.0549, 0.3185], ["C", "2i", 0.2478, 0.1596, 0.4792], ["C", "2i", 0.3105, 0.4264, 0.4749], ["C", "2i", 0.3201, 0.2916, 0.4267], ["C", "2i", 0.356, 0.1879, 0.261], ["C", "2i", 0.4176, 0.2829, 0.3253], ["H", "2i", 0.08, 0.796, 0.716], ["H", "2i", 0.097, 0.301, 0.697], ["H", "2i", 0.122, 0.102, 0.028], ["H", "2i", 0.136, 0.074, 0.611], ["H", "2i", 0.233, 0.762, 0.011], ["H", "2i", 0.237, 0.508, 0.841], ["H", "2i", 0.243, 0.523, 0.602], ["H", "2i", 0.345, 0.234, 0.956], ["H", "2i", 0.351, 0.497, 0.124], ["H", "2i", 0.351, 0.509, 0.438], ["O", "2i", 0.2362, 0.8796, 0.4804], ["O", "2i", 0.4653, 0.643, 0.7083], ["Cl", "2i", 0.3268, 0.8505, 0.273], ["Cl", "2i", 0.4389, 0.8999, 0.8275]]}}, "values": {"formation_energy_eV_per_atom": -0.049, "energy_above_hull_meV_per_atom": 294, "cohesive_energy_eV_per_atom": 5.38, "band_gap_eV": 2.15, "gap_is_direct": true, "least_direct_gap_eV": 2.15, "density_g_per_cm3": 1.62, "volume_Å3_per_atom": 10.52, "magnetic_order": "none", "covalent_groups_of_non_metals_per_formula_unit": {"C18H10Cl2O2": 1}, "dimensions_of_bonding": 0, "is_polar": false, "nearest_neighbours_Å": {"C–H": 1.08, "C–O": 1.21, "C–C": 1.35, "C–Cl": 1.78}, "neighbours": {"C1, C2, C4, C5, C7, C8, C9, C10, C11 and C15": "1 H at 1.08 to 1.09 Å and 2 C at 1.35 to 1.50 Å (C–C–C 96 to 121°)", "C3, C6, C14 and C16": "3 C at 1.35 to 1.52 Å", "C12 and C18": "1 O at 1.21 to 1.22 Å and 2 C at 1.47 to 1.53 Å", "C13 and C17": "3 C at 1.50 to 1.59 Å and 1 Cl at 1.78 to 1.79 Å", "H1, H2, H3, H4, H5, H6, H7, H8, H9 and H10": "1 C at 1.08 to 1.09 Å", "O1 and O2": "1 C at 1.21 to 1.22 Å", "Cl1 and Cl2": "1 C at 1.78 to 1.79 Å"}, "lowest_mixture_of_other_formulas": [{"formula": "C", "share_of_atoms": 0.531}, {"formula": "(H3O)Cl", "space_group": "R3m", "share_of_atoms": 0.312, "formation_energy_eV_per_atom": -0.969, "structure_is_from": "the Materials Project"}, {"formula": "CH4", "space_group": "I-43m", "share_of_atoms": 0.156, "formation_energy_eV_per_atom": -0.258, "structure_is_from": "the Materials Project"}], "energy_above_that_mixture_meV_per_atom": 294}, "measured": ["Measured at an unlisted temperature: a = 7.111 Å, b = 8.305 Å, c = 13.825 Å, α = 77.34°, β = 81.39° and γ = 65.79° (Acta Crystallographica E, 2003; COD 2202972). The relaxed volume is 7.1% smaller. In the measured cell, the relaxed fractional coordinates put every atom but H within 0.27 Å of its measured place, and every H within 0.42 Å. A measured place of H is often rough, above all where it was found with X-rays, which hardly see H and put it too near the atom that it is bonded to."], "notes_on_the_results": {"notes": ["DFT reaches this structure both by itself and after a learned potential has taken the relaxation's first steps. No distortion of lower symmetry was looked for, except any that an order of spins or orbitals brings, so the crystal may be unstable against one.", "Its volume ends 7% smaller than in the measured structure from which it began. The calculation leaves out thermal and zero-point expansion.", "The strongest bonds, judged by their lengths, form separate C₁₈H₁₀O₂Cl₂ groups, and the shortest contact between those is H–O at 2.20 Å. Between atoms other than H it is O–O at 3.08 Å.", "No moments survive from a start with parallel spins.", "The band gap is direct, at the zone-boundary point k = (0.5, 0.5, 0.5). Here k is in the reciprocal axes of the conventional cell."]}, "run_times": {"relaxation_and_ground_state": ["The learned potential PET-MAD, first guess at the structure, which DFT may not use (64 atoms): 32 s on 4 vCPUs (Intel Xeon).", "r²SCAN+rVV10 single point, 2 runs (64 atoms, 18 k-points, spin-polarised): 15 to 39 s each on 16 vCPUs.", "r²SCAN+rVV10 relaxation, 4 runs (64 atoms): from 20 s (12 k-points, 12 steps) to 66 s (18 k-points, 14 steps) on 16 vCPUs, summing to 2.2 min.", "r²SCAN+rVV10 single point with band energies, 3 runs (64 atoms, 18 k-points): from 13 s (bands at 38 k-points) to 53 s (bands at 96 k-points) on 16 vCPUs, summing to 81 s.", "Together these used 73 vCPU-minutes."]}}